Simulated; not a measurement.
{"formula": "Ti5Ge4", "space_group": "Pnma", "property": "Bader charges", "method": {"name": "r²SCAN, with Bader's analysis of the density", "program": "our DFT code", "known_error": "In our tests on over 100 crystals, our DFT code's and VASP's mean charges of an element differed by 0.01 e in the median, and by about 0.3 e at most, in perchlorates, where our DFT code's match a calculation with all the electrons."}, "notes": ["Sites are numbered by element in the order of the structure's list, and are given only where an element's atoms differ by 0.05 e or more.", "A Bader charge is not an oxidation state: in a salt it's usually smaller, and in an alloy it also counts how the atoms share the space.", "Our own script averages the atoms' charges, and gives any maximum of the density on a bond between two like atoms of a non-metal or metalloid to those atoms.", "Electrons between the atoms, as in an electride, count as an atom's unless the density has a maximum there."], "values": {"mean_charges_e": {"Ti": 1.23, "Ge": -1.53}, "charges_of_unlike_sites_e": {"Ti1": 1.15, "Ti2": 1.27, "Ti3": 1.22, "Ge1": -1.54, "Ge2": -1.47, "Ge3": -1.56}, "mean_basin_volumes_Å3": {"Ti": 11.1, "Ge": 22.0}}, "structure": {"cell": {"a": 6.651, "b": 12.793, "c": 6.757}, "sites": [["Ti", "4c", 0.1746, 0.25, 0.0033], ["Ti", "8d", 0.0142, 0.094, 0.6783], ["Ti", "8d", 0.1484, 0.6256, 0.8338], ["Ge", "4c", 0.0476, 0.25, 0.3887], ["Ge", "4c", 0.3182, 0.25, 0.6511], ["Ge", "8d", 0.1936, 0.0396, 0.037]], "relaxed_in": "r²SCAN", "starting_structure": "a calculated one from the Materials Project"}, "ground_state": {"method": "r²SCAN", "program": "our DFT code", "energy_above_hull_meV_per_atom": 0, "magnetic_order": "none"}, "run_times": {"this_property": ["Our DFT code, r²SCAN single point with Bader charges (36 atoms, 180 k-points): 50 s on 16 vCPUs (AMD EPYC)."]}}